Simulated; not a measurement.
{"formula": "Ba2TiNbO6", "space_group": "Fm-3m", "property": "band gap", "method": {"name": "HSE06, without phonons or spin–orbit coupling", "program": "dft", "known_error": "In our tests HSE06 left no gap in two magnets that are measured to have one of about 1 eV or more."}, "notes": ["The calculation keeps the crystal's symmetry, so it could miss a gap that needs orbitals or charges to order, or atoms to pair.", "Spin–orbit coupling, which is left out, can open a gap in a partly filled 4d or 5d shell.", "An atomic sphere holds only a third to three quarters of a 4d or 5d ion's spin.", "The remaining notes are on the crystal's structure and ground state.", "r²SCAN+U can choose the wrong magnetic order, or give one to a crystal that really has none."], "caution": "Some of these results are doubtful; see the notes after them.", "structure": {"cell": {"a": 8.102}, "sites": [["Ba", "8c", 0.25, 0.25, 0.25], ["Ti", "4a", 0, 0, 0], ["Nb", "4b", 0.5, 0.5, 0.5], ["O", "24e", 0.2493, 0, 0]], "relaxed_in": "r²SCAN+U (U = 1.4 eV on Ti)", "starting_structure": "a calculated one from the Alexandria database"}, "values": {"band_gap_eV": 0.0, "sizes_of_the_largest_moments_within_atomic_spheres_μB": {"Ti": 0.37, "Nb": 0.24}}, "ground_state": {"method": "r²SCAN+U", "program": "dft", "energy_above_hull_meV_per_atom": 0, "band_gap_eV": 0.0, "magnetic_order": "ferromagnetic"}, "notes_on_the_results": {"notes": ["It isn't counted as a half-metal in HSE06: the minority spin has a gap of 4.03 eV, but the Fermi level lies at or beyond its upper edge.", "HSE06's run for the gap ends with other moments than the ground state's: the net moment per formula unit goes from 0.55 to 0.98 μB.", "The remaining notes are on the crystal's structure and ground state.", "Relaxing the crystal in its magnetic order failed or led to another order, so its structure is not its own minimum.", "The crystal comes out as a metal with its U, which suits insulators: a U favours moments, and an order of charges or orbitals that would open a gap can be missed."]}, "run_times": {"this_property": ["HSE06 single point with band energies (10 atoms, 5×5×5 k-mesh, bands at 5 k-points, spin-polarised): 41 s on 16 vCPUs (AMD EPYC).", "PBEsol+U single point (10 atoms, 16 k-points, spin-polarised): 4 s on 4 vCPUs (AMD EPYC).", "HSE06 single point (10 atoms, 5×5×5 k-mesh, spin-polarised): 19 s on 16 vCPUs (AMD EPYC).", "Together these used 16 vCPU-minutes."]}}